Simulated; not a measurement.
{"formula": "Cu3TaSe4", "space_group": "P-43m", "property": "Seebeck coefficient against doping and temperature", "of": {"carriers": "holes"}, "method": {"name": "Boltzmann equation at a constant relaxation time, on HSE06's bands with spin–orbit coupling, as our own script fitted them to its levels and r²SCAN's", "program": "The DFT code and BoltzTraP2 26.3.1"}, "notes": ["BoltzTraP2 interpolated the bands from 96 k-points that symmetry leaves distinct, and misses further points near the edges by about 1 meV.", "Each mass is that of one parabolic band with as many holes and the same conductivity or Seebeck coefficient.", "While one sign of carrier conducts, the coefficient depends on how the relaxation time changes with energy, and not on its length. The second set of values has scattering in proportion to the density of states, which in doped crystals missed measurements by more, nearly always falling short, and sometimes had the wrong sign.", "Doping only moves the Fermi level in the static crystal's bands, which is crude at 10²¹ per cm³. Phonon drag and polarons are left out, and whether the crystal can be so doped or so heated isn't calculated.", "The remaining notes are on the crystal's structure and ground state.", "r²SCAN puts Cu's and Ag's filled d levels too high, so such a compound's gap is typically 0.6 to 1.1 eV too narrow, and can close."], "caution": "Some of these results are doubtful; see the notes after them.", "values": {"net_doping_per_cm3": [1e+18, 1e+19, 1e+20, 1e+21], "seebeck_coefficient_microvolt_per_K": {"300 K": [528, 333, 162, 61], "600 K": [646, 449, 260, 107], "900 K": [712, 514, 319, 145]}, "seebeck_coefficient_with_scattering_by_density_of_states_microvolt_per_K": {"300 K": [453, 260, 95, 19], "600 K": [559, 362, 176, 46], "900 K": [625, 427, 234, 74]}, "conductivity_over_relaxation_time_1e18_per_ohm_m_s": {"300 K": [0.039, 0.38, 3.7, 31], "600 K": [0.034, 0.34, 3.4, 28], "900 K": [0.029, 0.29, 2.9, 24]}, "fermi_level_below_the_valence_band_top_eV": {"300 K": [-0.09, -0.03, 0.05, 0.21], "600 K": [-0.25, -0.13, 0.0, 0.19], "900 K": [-0.44, -0.26, -0.07, 0.15]}, "conductivity_mass_in_electron_masses": {"300 K": [0.73, 0.73, 0.76, 0.91], "600 K": [0.82, 0.82, 0.84, 0.99], "900 K": [0.96, 0.96, 0.98, 1.2]}, "seebeck_mass_in_electron_masses": {"300 K": [1.3, 1.3, 1.5, 2.1], "600 K": [1.6, 1.6, 1.7, 2.0], "900 K": [1.8, 1.8, 1.8, 1.9]}, "highest_power_factor_over_relaxation_time_1e10_W_per_m_K2_s": {"300 K": 12, "600 K": 34, "900 K": 52}, "doping_at_that_power_factor_per_cm3": {"300 K": 6e+20, "600 K": 6e+20, "900 K": 8e+20}, "seebeck_coefficient_at_that_power_factor_microvolt_per_K": {"300 K": 76, "600 K": 134, "900 K": 161}, "with_a_coefficient_of_at_least_100_microvolt_per_K": {"highest_power_factor_over_relaxation_time_1e10_W_per_m_K2_s": {"300 K": 12}, "doping_at_that_power_factor_per_cm3": {"300 K": 3e+20}, "seebeck_coefficient_at_that_power_factor_microvolt_per_K": {"300 K": 101}}, "gap_of_these_bands_eV": 2.42}, "structure": {"cell": {"a": 5.669}, "sites": [["Cu", "3c", 0, 0.5, 0.5], ["Ta", "1b", 0.5, 0.5, 0.5], ["Se", "4e", 0.2513, 0.2513, 0.2513]], "relaxed_in": "r²SCAN", "starting_structure": "a calculated one from the Materials Project"}, "ground_state": {"method": "r²SCAN", "program": "dft", "energy_above_hull_meV_per_atom": 0, "magnetic_order": "none"}, "notes_on_the_results": {"notes": ["The bands are r²SCAN's, corrected by a fit to HSE06's own levels at 34 k-points. Near the edges the fit misses a point that is left out of it by about 5 meV, on average.", "The bands have a gap of 2.42 eV, against a gap of 1.75 eV in r²SCAN with spin–orbit coupling.", "Within 0.3 eV of their top, the valence bands have maxima at R (one valley, shared by 2 bands) and at R (one valley, 0.10 eV lower). Valleys with a barrier of under 15 meV between them count as one.", "The highest power factor is sought among the dopings of 10¹⁷ to 10²¹ per cm³ that give the coefficient the carriers' own sign, and leave the Fermi level within 0.5 eV of the gap. At 300 K its coefficient is under 100 μV/K in size, so the carriers' own conduction of heat would leave a poor thermoelectric."], "on_the_method": {"known_error": "In our only tests with gaps over 1 eV in r²SCAN, on three oxides and TiCoSb, whose gaps reach 2.2 eV, it fell short of all 14 measured coefficients, typically by a third."}}, "run_times": {"this_property": ["r²SCAN+SOC single point with band energies, 4 runs (8 atoms, 54 k-points): from 19 s (bands at 4 k-points) to 33 s (bands at 19 k-points) on 4 vCPUs (AMD EPYC), summing to 96 s.", "r²SCAN+SOC single point with band energies, 2 runs (8 atoms, 54 k-points): 16 s (bands at 25 k-points) and 36 s (bands at 84 k-points) on 16 vCPUs (AMD EPYC).", "Gaussian-process model of a hybrid's correction to the bands, 3 runs: 1 to 2 s each on 4 vCPUs (Intel Xeon), summing to 5 s.", "HSE06+SOC single point with band energies, 2 runs (8 atoms, 3×3×3 k-mesh, light settings): 2.5 min (bands at 12 k-points) and 4.5 min (bands at 18 k-points) on 16 vCPUs (AMD EPYC).", "BoltzTraP2, band interpolation and Boltzmann transport (8 atoms, 18 bands, 96 irreducible k-points): 7 s on 4 vCPUs (Intel Xeon).", "BoltzTraP2, band interpolation and search for valleys (8 atoms, 18 bands, 96 irreducible k-points): 3 s on 4 vCPUs (Intel Xeon).", "Together these used 2.2 vCPU-hours."]}}